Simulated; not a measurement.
{"fragment": "Al(C2H5)3Br", "formula": "AlC6H15Br", "face": "Al₃Ti(110)", "about": "Part of a network of reactions for the thermal atomic layer deposition of Al3Ti on itself. The slab was cut from the crystal at rev-vdW-DF2's lattice (a = 3.833, c = 8.610 Å), and is 8.1 Å thick, with its lowest 57% of atoms held and Al outermost. In rev-vdW-DF2 it had the lowest surface energy of 23 endings of 9 low-index faces that aren't polar, each in its smallest cell, at chemical potentials midway between those of the film's equilibria with its two neighbouring solids. In rev-vdW-DF2's tests of this slab with Cl, CO and an adatom, a finer k-mesh than the energies' moved an energy of adsorption by up to 0.03 eV (1.9%), a wider cell (where the site was the same) by 0.007 eV (0.5%), and more held layers by 0.07 eV (4.5%), where the percentages are of those energies' mean size.", "method": "Plane-wave PAW DFT. rev-vdW-DF2 made the structures and vibrations, from starts that learned potentials proposed, and r²SCAN+rVV10, optB88-vdW and RPBE are single points on those structures. optB88-vdW is close kin to rev-vdW-DF2, so their agreement shows little, and RPBE has no dispersion, so it binds large fragments too weakly. A star marks what is adsorbed. Each fragment is alone in its cell on a clean face, where a film that grows is crowded and rough. Energies are electronic, with no zero-point energy unless they say so. The slab is Al66Ti18, with its lowest 48 atoms held, in a cell of 1.40 nm² by 27.5 Å, with a dipole correction. Its k-mesh is 2×2 shifted for structures and 3×3 shifted for energies, which are extrapolated from a Gaussian smearing of 0.2 eV. Each energy had a search for lower electronic states. rev-vdW-DF2's also tested for a magnet, and the other methods have spin only where it found one. Free molecules and solids were relaxed in rev-vdW-DF2 too, in cells and meshes of their own, and each method has one cutoff for them and the slab. Atoms count as bonded within 1.22 times the sum of their covalent radii plus 0.1 Å, and hollows of different stacking aren't told apart. Wavenumbers are with the slab held still, so by the reduced mass the stretch of a bond to one of its atoms is too low, by up to about half where that atom is much the lighter.", "search": "The learned potential PET-MAD relaxed 64 starts, which were made by docking it at random sites. It then tried 32 changes to the lowest. Another learned potential relaxed 96 more starts. DFT relaxed 5 of the proposed structures.", "known_errors": ["Against 9 binding energies of H, O and small molecules on Ru, Rh and Ir, derived from measurements, the mean absolute error was 0.33 eV (29% of the mean size) in rev-vdW-DF2, 0.49 (43%) in r²SCAN+rVV10, 0.33 (29%) in optB88-vdW and 0.29 (25%) in RPBE. In rev-vdW-DF2, all of them were too strong. RPBE's error is mostly that of NH₃ and two alkanes, which it binds too weakly or not at all. In rev-vdW-DF2, 7 differences between them of over 0.2 eV (0.61 on average) were 25% off, and 100% had the right sign. So rev-vdW-DF2 missed our pass mark (0.2 eV and 25%, with differences under 50% off and 85% right in sign). Trends between faces are barely tested. No measured case had a halogen, a precursor or a large ligand, or was on Mo or a compound.", "In all 26 whole reactions that were checked against tabulated enthalpies (of metal halides, carbonyls and RuO₄), all four methods put the way from the gaseous precursor to the film too far uphill, by a mean 1.6 to 1.9 eV a molecule (47% to 57% of the mean size). Their spread doesn't show this error, and how it's shared among the steps is unknown.", "A random 75 early fragments were searched again, about three times as hard and from another seed. In rev-vdW-DF2 that found a state over 0.1 eV lower (3% of a mean formation energy) in 6 of them, by at most 0.8 eV. The larger ones among them had had about 50 to 65 starts on PET-MAD, where later ones have 112."], "first_starts_that_became_something_else_on_PET-MAD": {"Al(C2H5)2Br* + C2H5*": 7, "Al(C2H5)3* + Br*": 6, "Al(C2H5)2* + C2H5* + Br*": 6, "Al(C2H5)* + 2 C2H5* + Br*": 3}, "formation_energy_eV": {"reaction": "Al(solid) + HBr(g) + 6 CH4(g) → Al(C2H5)3Br* + 5 H2(g)", "rev-vdW-DF2": 1.94, "r²SCAN+rVV10": 2.33, "optB88-vdW": 1.52, "RPBE": 3.75, "range": "2.23 eV, 94% of their mean size (0.81 eV without RPBE)", "signs": "agree"}, "in_rev-vdW-DF2": {"bonded": "Br to 1 Al", "bonds_to_the_slab_Å": {"Br2–Al(s)": [2.54]}, "own_bonds_Å": {"Al1–Br2": 2.58, "Al1–C3": 1.98, "C3–C6": 1.54, "Al1–C10": 1.98, "C10–C13": 1.54, "Al1–C17": 2.03, "C17–C20": 1.52}, "bader_charge_e": -0.87, "bader_charges_e": {"Al1": 2.25, "Br2": -0.81, "C3": -0.64, "C6": 0.03, "C10": -0.65, "C13": 0.03, "C17": -0.65, "C20": 0.02}, "work_function_eV": {"clean": 4.3, "with_it": 4.6}, "largest_move_of_a_slab_atom_Å": 0.12, "poses_and_their_eV_above_it_on_the_structures_mesh": [["Br to 1 Al", 0.0], ["Br to 1 Al", 0.02]], "structure_Å": "Al1 0.00 0.00 4.11; Br2 -2.07 0.19 2.59; C3 -0.27 -1.78 4.94; H4 -1.23 -1.78 5.49; H5 0.50 -1.94 5.71; C6 -0.25 -2.94 3.93; H7 -0.42 -3.92 4.41; H8 -1.02 -2.82 3.15; H9 0.73 -3.01 3.41; C10 0.01 1.75 5.04; H11 0.78 1.73 5.83; H12 -0.95 1.88 5.59; C13 0.25 2.95 4.11; H14 -0.52 3.00 3.31; H15 1.23 2.88 3.60; H16 0.23 3.91 4.64; C17 1.38 -0.08 2.62; H18 1.20 0.88 2.09; H19 1.01 -0.97 2.05; C20 2.80 -0.24 3.12; H21 3.12 0.64 3.70; H22 2.90 -1.13 3.77; H23 3.57 -0.38 2.32; Al(s) -1.50 -0.02 0.12"}, "run_times": ["a search for a fragment's poses with the learned potential PET-MAD (107 atoms): 565 s on 16 vCPUs (AMD EPYC).", "relaxations with a learned potential, and not DFT (107 atoms): 33 s on one shared H100.", "rev-vdW-DF2 relaxation of a slab, 6 runs (84 to 107 atoms): 22 to 629 s each on 16 vCPUs (AMD EPYC, Intel Xeon).", "rev-vdW-DF2 single point on a slab, with a search for lower electronic states, 3 runs (84 to 107 atoms): 15 to 388 s each on 16 vCPUs (AMD EPYC, Intel Xeon).", "r²SCAN+rVV10 single point on a slab, with a search for lower electronic states, 2 runs (84 to 107 atoms): 85 to 143 s each on 16 vCPUs (AMD EPYC).", "optB88-vdW single point on a slab, with a search for lower electronic states, 2 runs (84 to 107 atoms): 29 to 41 s each on 16 vCPUs (AMD EPYC).", "RPBE single point on a slab, with a search for lower electronic states, 2 runs (84 to 107 atoms): 21 to 38 s each on 16 vCPUs (AMD EPYC).", "rev-vdW-DF2 force constants of an adsorbate by finite differences in the DFT code, 4 runs (107 atoms): 455 to 714 s each on 16 vCPUs (AMD EPYC, Intel Xeon)."]}